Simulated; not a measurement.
{"formula": "NiCr2S4", "space_group": "C2/m", "property": "altermagnetism and spin splitting", "method": {"name": "r²SCAN", "program": "dft", "known_error": "Its classing of a given order agreed with a second analysis for all 137 antiferromagnets in our tests, so it is as sure as the calculated order and structure."}, "notes": ["These values belong to the calculated collinear order, which may well not be the real one, and another order would have others.", "In the calculated order, spins are opposed in all of the Cr–Ni pairs at 2.92 Å and in all of the Cr–Cr pairs at 3.22 Å. The real crystal's pattern can be another.", "The remaining notes are on the crystal's structure and ground state.", "A non-collinear magnetic order, of which none was calculated, may be lower.", "r²SCAN's large moments can open a gap in a chalcogenide or pnictide of Fe, Co or Ni that is really a metal, as FeSe is, though a real gap may also be over twice as wide.", "r²SCAN can choose the wrong magnetic order, or give one to a crystal that really has none."], "caution": "The crystal's structure or ground state is in some doubt; see the notes after the results.", "structure": {"cell": {"a": 12.468, "b": 3.445, "c": 5.898, "beta": 116.99}, "sites": [["Ni", "2a", 0, 0, 0], ["Cr", "4i", 0.262, 0, 0.2817], ["S", "4i", 0.1208, 0, 0.4475], ["S", "4i", 0.3656, 0, 0.0214]], "relaxed_in": "r²SCAN", "starting_structure": "a measured one from the Crystallography Open Database"}, "values": {"is_altermagnet": false, "largest_spin_moment_within_a_sphere_μB": 2.62}, "measured": ["Measured: ordered moment 2 μB (monoclinic, for Cr, neutron diffraction).", "Measured: ordered moment 1.57 μB (for Cr, 1.8 K, powder neutron diffraction)."], "ground_state": {"method": "r²SCAN", "program": "dft", "energy_above_hull_meV_per_atom": 0, "magnetic_order": "antiferromagnetic", "kind_of_order_is_decided_in_this_method": false}, "notes_on_the_results": {"notes": ["It isn't an altermagnet, since a translation takes one spin's atoms to the other's, which makes the two spins' bands the same at every k-point. None of the orders that were searched is one.", "The remaining notes are on the crystal's structure and ground state.", "The magnetic order is undecided, since the lowest states are too close to rank with confidence."]}}